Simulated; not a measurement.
{"formula": "La4AuPTe2", "space_group": "P2/m", "property": "relaxed structure and formation energy", "method": {"name": "r²SCAN+rVV10", "program": "dft", "known_error": "On compounds with a large volume per atom in our tests, it missed measured formation enthalpies by 0.06 eV per atom and volumes by 1.7% on average. Its competing phases and elements may have used any of our builds. Put on one zero, their energies agreed within 0.13 meV per atom in nine of ten, but about one magnetic run in fifty ended in another state."}, "notes": ["A learned potential took the relaxation's first steps, and DFT finished it. No distortion of lower symmetry was looked for, except any that an order of spins or orbitals brings, so the crystal may be unstable against one.", "The values with spin–orbit coupling rest on a further run, with no atom moved. All the others leave it out.", "The hull is built from a list of measured and predicted phases of these elements, in the same method. Most of those were relaxed by a learned potential and then loosely by DFT, which in a few left the potential's cell as it was.", "In our tests the cohesive energies of 22 transition metals missed by 0.4 eV per atom on average, and a compound carries its elements' errors in proportion.", "The states at the Fermi level are averaged over about 0.1 eV.", "A label such as La1 counts that element's sites, in the structure's order.", "Our list of phases has no other structure of this formula, so none was compared."], "values": {"formation_energy_eV_per_atom": -1.574, "energy_above_hull_meV_per_atom": 62, "cohesive_energy_eV_per_atom": 5.23, "band_gap_eV": 0.0, "states_at_fermi_level_per_eV_per_atom": 0.76, "unenhanced_sommerfeld_coefficient_mJ_per_K2_per_mol_of_atoms": 1.8, "density_g_per_cm3": 6.91, "volume_Å3_per_atom": 31.21, "magnetic_order": "none", "formation_energy_with_spin_orbit_eV_per_atom": -1.583, "band_gap_with_spin_orbit_eV": 0.0, "states_at_fermi_level_with_spin_orbit_per_eV_per_atom": 0.76, "dimensions_of_bonding": 3, "is_polar": false, "nearest_neighbours_Å": {"La–P": 3.0, "La–Au": 3.06, "La–Te": 3.21}, "neighbours": {"La1": "2 P at 3.00 Å, 1 Au at 3.13 Å and 3 Te (1 at 3.21 and 2 at 3.29 Å)", "La2": "1 P at 3.03 Å, 2 Au at 3.06 Å and 3 Te (2 at 3.23 and 1 at 3.30 Å) [LaPTe₃, with angles of 85, 86, 91 and 176°]", "Au": "6 La (4 at 3.06 and 2 at 3.13 Å) [octahedron, angles 85 to 95°]", "P": "6 La (4 at 3.00 and 2 at 3.03 Å)", "Te1": "6 La (4 at 3.29 and 2 at 3.30 Å)", "Te2": "6 La (2 at 3.21 and 4 at 3.23 Å)"}, "lowest_mixture_of_other_formulas": [{"formula": "La2PTe", "space_group": "R-3m", "share_of_atoms": 0.375, "formation_energy_eV_per_atom": -1.913, "structure_is_from": "Alexandria"}, {"formula": "La6PTe5", "space_group": "C2/m", "share_of_atoms": 0.375, "formation_energy_eV_per_atom": -1.871, "structure_is_from": "Alexandria"}, {"formula": "LaAu", "space_group": "Cmcm", "share_of_atoms": 0.25, "formation_energy_eV_per_atom": -0.87, "structure_is_from": "the Materials Project"}], "energy_above_that_mixture_meV_per_atom": 62}, "structure": {"cell": {"a": 7.748, "b": 4.364, "c": 7.803, "beta": 108.87}, "sites": [["La", "2m", 0.2696, 0, 0.7754], ["La", "2n", 0.2478, 0.5, 0.2262], ["Au", "1a", 0, 0, 0], ["P", "1e", 0.5, 0.5, 0], ["Te", "1f", 0, 0.5, 0.5], ["Te", "1g", 0.5, 0, 0.5]], "relaxed_in": "r²SCAN+rVV10", "before_relaxation": {"source": "a calculated one from the Alexandria database", "space_group": "P2/m", "cell": {"a": 7.781, "b": 4.384, "c": 7.804, "beta": 108.76}, "sites": [["La", "2m", 0.2707, 0, 0.7758], ["La", "2n", 0.2516, 0.5, 0.2286], ["Au", "1a", 0, 0, 0], ["P", "1e", 0.5, 0.5, 0], ["Te", "1f", 0, 0.5, 0.5], ["Te", "1g", 0.5, 0, 0.5]]}}, "notes_on_the_results": {"notes": ["Through its 2 P and 3 Te, La1 shares edges with 8 La, and corners with 9 La (La–P/Te–La 88 to 180°). Through its 1 P and 3 Te, La2 shares edges with 5 La, and corners with 10 La (La–P/Te–La 85 to 180°). That count leaves out Au.", "The formation energy is relative to double hcp La, fcc Au, black P (measured enthalpies usually start from red P or else from white P, which lies higher) and trigonal Te.", "No lower state came from starting with parallel or opposed spins."]}, "run_times": {"relaxation_and_ground_state": ["The learned potential PET-MAD, first guess at the structure, which DFT may not use (8 atoms): 11 s on 4 vCPUs (Intel Xeon).", "r²SCAN+rVV10 single point, 3 runs (8 atoms): from 14 s (120 k-points, light settings) to 39 s (36 k-points, spin-polarised) on 4 vCPUs (AMD EPYC), summing to 69 s.", "r²SCAN+rVV10 single point, 9 runs: from 10 s (8 atoms, 120 k-points, spin-polarised, light settings) to 3.1 min (16 atoms, 60 k-points, spin-polarised, light settings) on 16 vCPUs, summing to 5.6 min.", "r²SCAN+rVV10 relaxation (8 atoms, 144 k-points, 5 steps): 18 s on 16 vCPUs (AMD EPYC).", "r²SCAN+rVV10 single point with band energies (8 atoms, 200 k-points, bands at 265 k-points): 16 s on 16 vCPUs (AMD EPYC).", "r²SCAN+rVV10 single point with density of states (8 atoms, 80 k-points, 640-point k-mesh for the density of states): 15 s on 16 vCPUs (AMD EPYC).", "r²SCAN+rVV10+SOC single point with density of states (8 atoms, 80 k-points, 640-point k-mesh for the density of states): 48 s on 16 vCPUs (AMD EPYC).", "Together these used 2.0 vCPU-hours."]}}